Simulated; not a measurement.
{"material": "GaN with Mg on 4.17% of the cation sites and Zr on 4.17% of the cation sites, stress-free", "wanted": "its permittivity, stiffness and piezoelectric constants", "series": ["Wurtzites with 2 Mg on cation sites and 2 Zr on cation sites, in a cell of 48 formula units, stress-free: the host changes", "GaN with 2 Mg on cation sites and 2 X on cation sites, in a cell of 48 formula units, stress-free: the element X changes", "GaN with 2 X on cation sites and 2 Zr on cation sites, in a cell of 48 formula units, stress-free: the element X changes", "GaN with n Mg on cation sites and n Zr on cation sites, in a cell of 48 formula units, stress-free: the number n changes"], "method": "Plane-wave PAW DFT in our DFT code, at 0 K, in a neutral periodic cell of 48 formula units, Ga44Mg2Zr2N48, with a smooth cutoff centred at 570 eV (510 in HSE06). Structures were searched with the learned potential PET-MAD, and relaxed on the forces of r²SCAN+rVV10. The cations are in one fixed quasi-random arrangement. The cell's a and c are relaxed, and it keeps its hexagonal shape. Values in r²SCAN, PBEsol, LDA and HSE06 are each relaxed again in that functional, on its own lattice. Gaps are between the last filled and the first empty level on four k-points that include Γ, after a search for lower electronic states. Optical permittivities and Born charges are by perturbation theory, on k-points that our DFT code refines. The ions' harmonic response, the stiffness and the Berry phases are by finite differences on a shifted 2×2×2 k-mesh, and in HSE06 on those four points.", "definitions": "Permittivities are relative and at fixed strain, stiffnesses are at fixed field, and piezoelectric constants are the proper ones. All are those of one domain, with no part from moving walls, hopping defects or a change of phase. Axis 3 is c, from a cation to the anion that it bonds along c, and the tensors are averaged about it. d33f = e33/C33 and e31f = e31 − e33·C13/C33 are a clamped film's, kt² = e33²/(e33² + ε₀·ε33·C33), and the sound speed is the longitudinal one at open circuit. The effective polar frequency is that at which one vibration with all the Born charges' strength would give the ions' part of the permittivity. The shifts are means along axis 3, for a field or a strain along it, and linearity is tested only there. Coordinations are Hoppe's effective ones.", "known_errors": ["Mean errors of r²SCAN+rVV10 against measurements at room temperature, with marks that were set beforehand: undoped wurtzites' stiffness, 5% on 15 values (mark 10%); undoped wurtzites' piezoelectric constants, 17% on 6 values (mark 20%); undoped wurtzites' static permittivity, 8% on 5 values (mark 15%); d33 in wurtzite alloys other than AlScN, 57% on 4 values (mark 30%), which misses; their gain in d33, 37% on 6 changes with doping (mark 50%); wurtzites' optical permittivity, 12% on 11 values (mark 10%) and 37% on 5 changes with doping (mark 50%), which misses.", "For GaN alone, the sizes were off by these amounts: static permittivity +0 to +1% (2 values); stiffness −2 to +5% (5 values); optical permittivity +1% (1 value).", "Most alloys' measured values are films' or resonators', and laboratories differ by up to about half, so that error may not all be the method's. Strained films, GaN's piezoelectric constants and hosts other than AlN, GaN and ZnO weren't checked against measurements.", "Against denser k-meshes, in three alloys, the semilocal permittivities, stiffnesses and e33 moved by 0.2% at most, and the shears' e by under 2%.", "In 8 polar cells VASP, along our DFT code's patterns of shifts, differed on average by 12.6% in the ions' part of ε33, 1.2% in e33 and 0.3% in C33.", "In 12 nitride alloys, the standard deviation between two or three quasi-random arrangements was 0 to 8% in e33, 1 to 12% in d33f and 0 to 5% in ε33."], "phases": {"wurtzite": {"static_permittivity_33": {"r²SCAN+rVV10": 11.12, "r²SCAN": 11.21, "PBEsol": 11.81, "LDA": 11.33, "HSE06": 10.87}, "static_permittivity_11": {"r²SCAN+rVV10": 9.81, "r²SCAN": 9.87, "PBEsol": 10.39, "LDA": 10.01, "HSE06": 9.52}, "optical_permittivity_33": {"r²SCAN+rVV10": 5.65, "r²SCAN": 5.64, "PBEsol": 6.15, "LDA": 5.96, "HSE06": 5.31}, "optical_permittivity_11": {"r²SCAN+rVV10": 5.47, "r²SCAN": 5.46, "PBEsol": 5.94, "LDA": 5.77, "HSE06": 5.15}, "e33_C_per_m2": {"r²SCAN+rVV10": 0.97, "r²SCAN": 0.9, "PBEsol": 0.93, "LDA": 1.0, "HSE06": 0.94}, "e31_C_per_m2": {"r²SCAN+rVV10": -0.46, "r²SCAN": -0.43, "PBEsol": -0.45, "LDA": -0.49, "HSE06": -0.44}, "e15_C_per_m2": {"r²SCAN+rVV10": -0.31, "r²SCAN": -0.28, "PBEsol": -0.3, "LDA": -0.33, "HSE06": -0.29}, "d33_pm_per_V": {"r²SCAN+rVV10": 3.7, "r²SCAN": 3.4, "PBEsol": 3.8, "LDA": 3.9, "HSE06": 3.6}, "d31_pm_per_V": {"r²SCAN+rVV10": -1.8, "r²SCAN": -1.7, "PBEsol": -1.8, "LDA": -1.9, "HSE06": -1.7}, "d15_pm_per_V": {"r²SCAN+rVV10": -3.5, "r²SCAN": -3.1, "PBEsol": -3.5, "LDA": -3.7, "HSE06": -3.1}, "d33f_pm_per_V": {"r²SCAN+rVV10": 2.68, "r²SCAN": 2.51, "PBEsol": 2.73, "LDA": 2.75, "HSE06": 2.62}, "e31f_C_per_m2": {"r²SCAN+rVV10": -0.74, "r²SCAN": -0.68, "PBEsol": -0.72, "LDA": -0.79, "HSE06": -0.71}, "thickness_coupling_kt2_percent": {"r²SCAN+rVV10": 2.6, "r²SCAN": 2.2, "PBEsol": 2.4, "LDA": 2.7, "HSE06": 2.5}, "C33_GPa": {"r²SCAN+rVV10": 362, "r²SCAN": 358, "PBEsol": 342, "LDA": 365, "HSE06": 360}, "C11_GPa": {"r²SCAN+rVV10": 341, "r²SCAN": 338, "PBEsol": 321, "LDA": 342, "HSE06": 344}, "C12_GPa": {"r²SCAN+rVV10": 136, "r²SCAN": 132, "PBEsol": 128, "LDA": 138, "HSE06": 133}, "C13_GPa": {"r²SCAN+rVV10": 104, "r²SCAN": 101, "PBEsol": 99, "LDA": 107, "HSE06": 103}, "C44_GPa": {"r²SCAN+rVV10": 90, "r²SCAN": 91, "PBEsol": 85, "LDA": 89, "HSE06": 94}, "sound_speed_along_c_km_per_s": {"r²SCAN+rVV10": 7.89, "r²SCAN": 7.87, "PBEsol": 7.68, "LDA": 7.84, "HSE06": 7.9}, "gap_eV": {"r²SCAN+rVV10": 2.39, "r²SCAN": 2.38, "PBEsol": 1.91, "LDA": 2.13, "HSE06": 3.23}, "lattice_constants_A": {"r²SCAN+rVV10": [3.202, 5.189], "r²SCAN": [3.209, 5.2], "PBEsol": [3.208, 5.199], "LDA": [3.178, 5.154], "HSE06": [3.21, 5.192]}, "what_explains_them_in_r²SCAN+rVV10": {"c_over_a": 1.62, "mean_u": 0.378, "least_and_most_buckling_of_a_column_A": [0.56, 0.66], "volume_per_cation_site_A3": 23.04, "density_g_per_cm3": 5.962, "by_element": {"Ga": {"coordination": 4.0, "bond_A": 1.947, "bader_charge_e": 1.66, "born_charge_11_33_e": [2.65, 2.78], "shift_against_N_pm_per_MV_per_cm": 0.24, "shift_against_N_pm_per_percent_of_strain": 0.84}, "Mg": {"coordination": 4.0, "bond_A": 2.045, "bader_charge_e": 1.69, "born_charge_11_33_e": [1.88, 1.98], "shift_against_N_pm_per_MV_per_cm": 0.23, "shift_against_N_pm_per_percent_of_strain": 1.45}, "Zr": {"coordination": 4.0, "bond_A": 2.056, "bader_charge_e": 2.31, "born_charge_11_33_e": [3.7, 4.2], "shift_against_N_pm_per_MV_per_cm": 0.36, "shift_against_N_pm_per_percent_of_strain": 2.41}, "N": {"coordination": 4.0, "bond_A": 1.954, "bader_charge_e": -1.69, "born_charge_11_33_e": [-2.66, -2.81]}}, "effective_polar_frequency_11_33_per_cm": [550, 516], "ions'_part_of_the_permittivity_33": {"linear": 5.48, "between fields of ±1 MV/cm": 5.48}, "with_the_ions_clamped": {"e33_C_per_m2": -0.87, "C33_GPa": 441}, "ions'_part_of_e33_C_per_m2": {"linear": 1.84, "between strains of ±0.5%": 1.84}}}}, "changes": {"from": "GaN, stress-free", "the wurtzite phase's static permittivity along c": {"r²SCAN+rVV10": 0.58, "r²SCAN": 0.58, "PBEsol": 0.62, "LDA": 0.63, "HSE06": 0.59, "methods_agree_on_the_sign": "yes"}, "the wurtzite phase's e33, in C/m²": {"r²SCAN+rVV10": 0.18, "r²SCAN": 0.17, "PBEsol": 0.18, "LDA": 0.19, "HSE06": 0.17, "methods_agree_on_the_sign": "yes"}, "the wurtzite phase's d33 with its plane clamped, in pm/V": {"r²SCAN+rVV10": 0.72, "r²SCAN": 0.69, "PBEsol": 0.77, "LDA": 0.77, "HSE06": 0.7, "methods_agree_on_the_sign": "yes"}, "the wurtzite phase's thickness coupling kt², in %": {"r²SCAN+rVV10": 1.0, "r²SCAN": 0.8, "PBEsol": 0.9, "LDA": 1.0, "HSE06": 0.9, "methods_agree_on_the_sign": "yes"}, "the wurtzite phase's C33, in GPa": {"r²SCAN+rVV10": -42, "r²SCAN": -41, "PBEsol": -40, "LDA": -44, "HSE06": -41, "methods_agree_on_the_sign": "yes"}}, "r²SCAN+rVV10_structure_of_the_wurtzite_phase": {"cell_A": [[9.607, 0.0, 0.0], [0.0, 11.094, 0.0], [0.0, 0.0, 10.378]], "fractional_positions": {"Ga": "0.0004 0.0010 0.9996; 0.1668 0.2493 0.9987; 0.0011 0.1665 0.2503; 0.1623 0.4144 0.2464; 0.0002 0.9993 0.5003; 0.1650 0.2458 0.5008; 0.0000 0.1668 0.7495; 0.1648 0.4158 0.7527; 0.9990 0.5000 0.9994; 0.1654 0.7508 0.9992; 0.0043 0.6664 0.2517; 0.1651 0.9177 0.2512; 0.9948 0.4993 0.5025; 0.1623 0.7562 0.5014; 0.0006 0.6661 0.7496; 0.1673 0.9185 0.7511; 0.3325 0.0009 0.9997; 0.4996 0.2492 0.9996; 0.3317 0.1678 0.2513; 0.5017 0.4091 0.2470; 0.5018 0.2433 0.5017; 0.3348 0.1640 0.7493; 0.3342 0.4993 0.0024; 0.4970 0.7526 0.9946; 0.3285 0.6710 0.2474; 0.4982 0.9223 0.2515; 0.5015 0.7573 0.5045; 0.3311 0.6687 0.7516; 0.4984 0.9194 0.7503; 0.6670 0.0005 0.9995; 0.8334 0.2487 0.9991; 0.6676 0.1652 0.2502; 0.8367 0.4112 0.2508; 0.6680 0.9989 0.5004; 0.8334 0.2479 0.5009; 0.6654 0.1654 0.7489; 0.8334 0.4161 0.7502; 0.6659 0.4957 0.9958; 0.8371 0.7525 0.9954; 0.8366 0.9220 0.2513; 0.6730 0.4973 0.5063; 0.8360 0.7522 0.5040; 0.6683 0.6664 0.7509; 0.8343 0.9183 0.7500", "Mg": "0.3328 0.0014 0.4989; 0.5009 0.4141 0.7523", "Zr": "0.3325 0.4995 0.4941; 0.6669 0.6676 0.2459", "N": "0.0008 0.0021 0.1873; 0.1655 0.2501 0.1867; 0.9987 0.1653 0.4385; 0.1541 0.4125 0.4350; 0.0001 0.0007 0.6890; 0.1666 0.2504 0.6895; 0.0001 0.1669 0.9379; 0.1664 0.4173 0.9413; 0.9981 0.5009 0.1881; 0.1649 0.7508 0.1872; 0.9991 0.6649 0.4399; 0.1581 0.9150 0.4354; 0.0000 0.4994 0.6899; 0.1651 0.7514 0.6895; 0.0005 0.6660 0.9379; 0.1656 0.9164 0.9405; 0.3314 0.0014 0.1891; 0.5005 0.2455 0.1882; 0.3324 0.1763 0.4354; 0.5126 0.4121 0.4364; 0.3320 0.9984 0.6959; 0.5002 0.2418 0.6863; 0.3328 0.1671 0.9394; 0.4983 0.4161 0.9488; 0.3333 0.5004 0.1967; 0.4909 0.7555 0.1841; 0.3334 0.6780 0.4363; 0.5087 0.9152 0.4358; 0.3252 0.5042 0.6890; 0.5001 0.7501 0.6921; 0.3318 0.6663 0.9401; 0.5005 0.9181 0.9395; 0.6679 0.9992 0.1877; 0.8344 0.2477 0.1880; 0.6693 0.1644 0.4376; 0.8339 0.4145 0.4383; 0.6680 0.9982 0.6889; 0.8333 0.2496 0.6889; 0.6670 0.1664 0.9384; 0.8343 0.4155 0.9389; 0.6691 0.4910 0.1869; 0.8436 0.7556 0.1857; 0.6674 0.6659 0.4447; 0.8340 0.9159 0.4389; 0.6741 0.5036 0.6899; 0.8347 0.7514 0.6912; 0.6673 0.6669 0.9441; 0.8339 0.9180 0.9383"}}, "run_times": ["one phase's search with PET-MAD, and its r²SCAN+rVV10 relaxations in our DFT code, 2 runs (96 atoms): 117 to 163 s each on 8 vCPUs (AMD EPYC).", "r²SCAN+rVV10 relaxations and responses to fields and strains, for 1 phase, in our DFT code (96 atoms): 116 s on one H200.", "the phases relaxed again in r²SCAN, in our DFT code, with steps from PET-MAD (96 atoms): 66 s on 8 vCPUs (AMD EPYC).", "r²SCAN relaxations and responses to fields and strains, for 1 phase, in our DFT code (96 atoms): 74 s on one H200.", "the phases relaxed again in PBEsol, in our DFT code, with steps from PET-MAD (96 atoms): 33 s on 8 vCPUs (AMD EPYC).", "PBEsol relaxations and responses to fields and strains, for 1 phase, in our DFT code (96 atoms): 62 s on one H200.", "the phases relaxed again in LDA, in our DFT code, with steps from PET-MAD (96 atoms): 52 s on 8 vCPUs (AMD EPYC).", "LDA relaxations and responses to fields and strains, for 1 phase, in our DFT code (96 atoms): 59 s on one H200.", "HSE06 relaxations and responses to fields and strains, for 1 phase, in our DFT code (96 atoms): 193 s on one H200."]}